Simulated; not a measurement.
{"formula": "La2Pd5Cu2", "space_group": "P4/mmm", "property": "plasma frequency and Fermi velocity", "method": {"name": "r²SCAN", "program": "The DFT code and BoltzTraP2 26.3.1", "known_error": "In our tests on 28 metals, its plasma frequencies missed the measured ones by 13% in the median and were mostly too high, most of all in the magnets Fe and FeSn, at 1.7 and 2.6 times the measured."}, "notes": ["BoltzTraP2 interpolated the bands from 798 irreducible k-points. The sums over the Fermi surface are at 300 K, without spin–orbit coupling. The plasma frequency is Drude's, unscreened. All electrons are taken to have one mean free path λ, which isn't calculated. Correlations that make electrons heavier are left out."], "structure": {"cell": {"a": 4.229, "c": 9.177}, "sites": [["La", "1a", 0, 0, 0], ["La", "1b", 0, 0, 0.5], ["Pd", "1c", 0.5, 0.5, 0], ["Pd", "4i", 0, 0.5, 0.2265], ["Cu", "2h", 0.5, 0.5, 0.3759]], "relaxed_in": "r²SCAN", "starting_structure": "a calculated one from the Alexandria database"}, "values": {"plasma_frequency_eV": 3.63, "rms_fermi_velocity_1e5_m_per_s": 5.38, "resistivity_times_mean_free_path_1e-16_ohm_m2": 21.8, "lowest_plasma_frequency_eV": 3.51, "highest_plasma_frequency_eV": 3.86, "resistivity_times_mean_free_path_along_best_axis_1e-16_ohm_m2": 18.4, "resistivity_times_mean_free_path_along_worst_axis_1e-16_ohm_m2": 24.1}, "ground_state": {"method": "r²SCAN", "program": "dft", "energy_above_hull_meV_per_atom": 67, "magnetic_order": "none"}, "notes_on_the_results": {"notes": ["The plasma frequency is 3.51 eV in the ab plane and 3.86 along c, with a root mean square of 3.63. On their own k-mesh, these sums have 0.32 states per eV and atom at the Fermi level.", "The resistivity times λ is 24.1 × 10⁻¹⁶ Ω m² in the ab plane and 18.4 along c, with a harmonic mean of 21.8."]}, "run_times": {"this_property": ["r²SCAN single point with band energies (9 atoms, 294 k-points, bands at 56 k-points): 17 s on 4 vCPUs (AMD EPYC).", "r²SCAN single point with band energies, 6 runs (9 atoms, 294 k-points): from 11 s (bands at 126 k-points) to 26 s (bands at 320 k-points) on 16 vCPUs (AMD EPYC), summing to 1.8 min.", "BoltzTraP2, band interpolation and Boltzmann transport, 4 runs (9 atoms, 4 bands): from 5 s (126 irreducible k-points) to 8 s (798 irreducible k-points) on 4 vCPUs (AMD EPYC), summing to 26 s.", "Together these used 32 vCPU-minutes."]}}